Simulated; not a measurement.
{"series": "Zn adatoms at steps of Zr", "what_changes": "the step", "about": "These values are gathered from the members' own records, and the series may have further members that aren't given here. A pair of members is compared in the methods that have both. The methods disagree on it if two put it in opposite orders, each by more than any stated margin, and it's otherwise too close to tell if one is within that margin. Signs are counted likewise. A percentage is null where the mean size is within the margin. Agreement between methods doesn't show that they're right.", "quantities": [{"quantity": "barrier for hopping along the step's foot, in eV", "methods_and_checks": ["Plane-wave PAW in the DFT code. Sites and paths were searched on a learned potential that was corrected to each member's first method, and were converged in every semilocal one, while any hybrid's values are single points. The steps lie only four to six rows apart, and wider terraces weren't tried. That, the slab's thinness and its k-mesh can each move a small value by a large part of itself. A barrier for hopping is the highest saddle on the lowest route that was found from the adatom's lowest site to a copy of it, less that site's energy. Against 5 measured barriers along steps, r²SCAN+rVV10's median error is 35% (0.27 eV), and against 10 measured Ehrlich–Schwoebel barriers it is 0.15 eV (120% of their mean size), with 0.68 eV the worst. PBEsol's are 39% and 136%, and RPBE's 30% and 98%. Always guessing the median measured value would err by 18% and 0.05 eV (44%), so both miss our marks. It was noticed afterwards that one measured descent probably counts from a trap at the step's brink. Counted so, r²SCAN+rVV10's median error falls to 0.10 eV (85%), which still misses. Real steps have kinks, at which descent can be easier."], "members": [{"member": "a B step (with a triangular microfacet) of Zr(0001)", "note": "Its own record lists a doubt.", "PBEsol": 0.292, "r²SCAN+rVV10": 0.432, "RPBE": 0.313}, {"member": "an A step (with a square microfacet) of Zr(0001)", "note": "Its own record lists a doubt.", "PBEsol": 0.394, "r²SCAN+rVV10": 0.402, "RPBE": 0.353}], "agreement": {"margin": 0.02, "all methods": {"on_each_member's_sign": {"agree": 2, "disagree": 0}, "on_each_pair's_order": {"agree": 0, "disagree": 1}}, "r²SCAN+rVV10 against PBEsol": {"on_each_member's_sign": {"agree": 2, "disagree": 0}, "on_each_pair's_order": {"agree": 0, "disagree": 1}, "mean_difference": 0.074, "mean_absolute_difference_as_percent_of_the_mean_size": 21.6, "mean_absolute_difference_in_changes_between_members_as_percent_of_their_mean_size": 129.4}, "RPBE against PBEsol": {"on_each_member's_sign": {"agree": 2, "disagree": 0}, "on_each_pair's_order": {"agree": 1, "disagree": 0}, "mean_difference": -0.01, "mean_absolute_difference_as_percent_of_the_mean_size": 9.0, "mean_absolute_difference_in_changes_between_members_as_percent_of_their_mean_size": 60.8}}}, {"quantity": "Ehrlich–Schwoebel barrier, by a hop, in eV", "methods_and_checks": ["Plane-wave PAW in the DFT code. Sites and paths were searched on a learned potential that was corrected to each member's first method, and were converged in every semilocal one, while any hybrid's values are single points. The steps lie only four to six rows apart, and wider terraces weren't tried. That, the slab's thinness and its k-mesh can each move a small value by a large part of itself. An Ehrlich–Schwoebel barrier is the descent's saddle less that of the terrace's hop. Against 5 measured barriers along steps, r²SCAN+rVV10's median error is 35% (0.27 eV), and against 10 measured Ehrlich–Schwoebel barriers it is 0.15 eV (120% of their mean size), with 0.68 eV the worst. PBEsol's are 39% and 136%, and RPBE's 30% and 98%. Always guessing the median measured value would err by 18% and 0.05 eV (44%), so both miss our marks. It was noticed afterwards that one measured descent probably counts from a trap at the step's brink. Counted so, r²SCAN+rVV10's median error falls to 0.10 eV (85%), which still misses. Real steps have kinks, at which descent can be easier."], "members": [{"member": "a B step (with a triangular microfacet) of Zr(0001)", "note": "Its own record lists a doubt.", "PBEsol": 0.543, "r²SCAN+rVV10": 0.493, "RPBE": 0.386}, {"member": "an A step (with a square microfacet) of Zr(0001)", "note": "Its own record lists a doubt.", "PBEsol": 0.59, "r²SCAN+rVV10": 0.56, "RPBE": 0.427}], "agreement": {"margin": 0.02, "all methods": {"on_each_member's_sign": {"agree": 2, "disagree": 0}, "on_each_pair's_order": {"agree": 1, "disagree": 0}}, "r²SCAN+rVV10 against PBEsol": {"on_each_member's_sign": {"agree": 2, "disagree": 0}, "on_each_pair's_order": {"agree": 1, "disagree": 0}, "mean_difference": -0.04, "mean_absolute_difference_as_percent_of_the_mean_size": 7.1, "mean_absolute_difference_in_changes_between_members_as_percent_of_their_mean_size": 42.6}, "RPBE against PBEsol": {"on_each_member's_sign": {"agree": 2, "disagree": 0}, "on_each_pair's_order": {"agree": 1, "disagree": 0}, "mean_difference": -0.16, "mean_absolute_difference_as_percent_of_the_mean_size": 28.2, "mean_absolute_difference_in_changes_between_members_as_percent_of_their_mean_size": 12.8}}}, {"quantity": "Ehrlich–Schwoebel barrier, by exchange, in eV", "methods_and_checks": ["Plane-wave PAW in the DFT code. Sites and paths were searched on a learned potential that was corrected to each member's first method, and were converged in every semilocal one, while any hybrid's values are single points. The steps lie only four to six rows apart, and wider terraces weren't tried. That, the slab's thinness and its k-mesh can each move a small value by a large part of itself. An Ehrlich–Schwoebel barrier is the descent's saddle less that of the terrace's hop. Against 5 measured barriers along steps, r²SCAN+rVV10's median error is 35% (0.27 eV), and against 10 measured Ehrlich–Schwoebel barriers it is 0.15 eV (120% of their mean size), with 0.68 eV the worst. PBEsol's are 39% and 136%, and RPBE's 30% and 98%. Always guessing the median measured value would err by 18% and 0.05 eV (44%), so both miss our marks. It was noticed afterwards that one measured descent probably counts from a trap at the step's brink. Counted so, r²SCAN+rVV10's median error falls to 0.10 eV (85%), which still misses. Real steps have kinks, at which descent can be easier."], "members": [{"member": "a B step (with a triangular microfacet) of Zr(0001)", "note": "Its own record lists a doubt.", "PBEsol": 0.143, "r²SCAN+rVV10": 0.136, "RPBE": 0.265}, {"member": "an A step (with a square microfacet) of Zr(0001)", "note": "Its own record lists a doubt.", "PBEsol": 0.179, "r²SCAN+rVV10": 0.216, "RPBE": 0.391}], "agreement": {"margin": 0.02, "all methods": {"on_each_member's_sign": {"agree": 2, "disagree": 0}, "on_each_pair's_order": {"agree": 1, "disagree": 0}}, "r²SCAN+rVV10 against PBEsol": {"on_each_member's_sign": {"agree": 2, "disagree": 0}, "on_each_pair's_order": {"agree": 1, "disagree": 0}, "mean_difference": 0.015, "mean_absolute_difference_as_percent_of_the_mean_size": 13.7, "mean_absolute_difference_in_changes_between_members_as_percent_of_their_mean_size": 122.2}, "RPBE against PBEsol": {"on_each_member's_sign": {"agree": 2, "disagree": 0}, "on_each_pair's_order": {"agree": 1, "disagree": 0}, "mean_difference": 0.167, "mean_absolute_difference_as_percent_of_the_mean_size": 103.7, "mean_absolute_difference_in_changes_between_members_as_percent_of_their_mean_size": 250.0}}}, {"quantity": "energy at the step's foot, from the terrace, in eV", "methods_and_checks": ["Plane-wave PAW in the DFT code. Sites and paths were searched on a learned potential that was corrected to each member's first method, and were converged in every semilocal one, while any hybrid's values are single points. The steps lie only four to six rows apart, and wider terraces weren't tried. That, the slab's thinness and its k-mesh can each move a small value by a large part of itself. It is negative where the step's foot binds the adatom more strongly than the terrace does. It wasn't checked against measurements."], "members": [{"member": "a B step (with a triangular microfacet) of Zr(0001)", "note": "Its own record lists a doubt.", "PBEsol": -0.417, "r²SCAN+rVV10": -0.557, "RPBE": -0.332}, {"member": "an A step (with a square microfacet) of Zr(0001)", "note": "Its own record lists a doubt.", "PBEsol": -0.515, "r²SCAN+rVV10": -0.577, "RPBE": -0.404}], "agreement": {"margin": 0.02, "all methods": {"on_each_member's_sign": {"agree": 2, "disagree": 0}, "on_each_pair's_order": {"agree": 0, "disagree": 0, "too_close_to_tell": 1}}, "r²SCAN+rVV10 against PBEsol": {"on_each_member's_sign": {"agree": 2, "disagree": 0}, "on_each_pair's_order": {"agree": 0, "disagree": 0, "too_close_to_tell": 1}, "mean_difference": -0.101, "mean_absolute_difference_as_percent_of_the_mean_size": 21.7, "mean_absolute_difference_in_changes_between_members_as_percent_of_their_mean_size": 79.6}, "RPBE against PBEsol": {"on_each_member's_sign": {"agree": 2, "disagree": 0}, "on_each_pair's_order": {"agree": 1, "disagree": 0}, "mean_difference": 0.098, "mean_absolute_difference_as_percent_of_the_mean_size": 21.0, "mean_absolute_difference_in_changes_between_members_as_percent_of_their_mean_size": 26.5}}}, {"quantity": "adsorption energy at the step's foot, in eV", "methods_and_checks": ["Plane-wave PAW in the DFT code. Sites and paths were searched on a learned potential that was corrected to each member's first method, and were converged in every semilocal one, while any hybrid's values are single points. The steps lie only four to six rows apart, and wider terraces weren't tried. That, the slab's thinness and its k-mesh can each move a small value by a large part of itself. An adsorption energy is from the clean slab and the free atom, and is negative where the atom binds. Against 26 measured adsorption energies of metal atoms, nearly all on metals, r²SCAN+rVV10's median error is 26% (0.53 eV; always guessing the measured median gives 15%), and it binds too strongly in 21. That misses our mark of 10%."], "members": [{"member": "a B step (with a triangular microfacet) of Zr(0001)", "note": "Its own record lists a doubt.", "PBEsol": -2.195, "r²SCAN+rVV10": -2.334, "RPBE": -1.506}, {"member": "an A step (with a square microfacet) of Zr(0001)", "note": "Its own record lists a doubt.", "PBEsol": -2.254, "r²SCAN+rVV10": -2.354, "RPBE": -1.543}], "agreement": {"margin": 0.02, "all methods": {"on_each_member's_sign": {"agree": 2, "disagree": 0}, "on_each_pair's_order": {"agree": 0, "disagree": 0, "too_close_to_tell": 1}}, "r²SCAN+rVV10 against PBEsol": {"on_each_member's_sign": {"agree": 2, "disagree": 0}, "on_each_pair's_order": {"agree": 0, "disagree": 0, "too_close_to_tell": 1}, "mean_difference": -0.12, "mean_absolute_difference_as_percent_of_the_mean_size": 5.4, "mean_absolute_difference_in_changes_between_members_as_percent_of_their_mean_size": 66.1}, "RPBE against PBEsol": {"on_each_member's_sign": {"agree": 2, "disagree": 0}, "on_each_pair's_order": {"agree": 1, "disagree": 0}, "mean_difference": 0.7, "mean_absolute_difference_as_percent_of_the_mean_size": 31.5, "mean_absolute_difference_in_changes_between_members_as_percent_of_their_mean_size": 37.3}}}]}